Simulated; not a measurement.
{"formula": "Ti2VCo3", "space_group": "P-3m1", "property": "magnetocrystalline anisotropy and orbital moments", "method": {"name": "r²SCAN with spin–orbit coupling, in the projected form, by second variation, summed by tetrahedra", "program": "dft", "known_error": "On 20 ferromagnetic metals in our tests, given their measured structures and orders, it had the measured easy direction for 16 and the anisotropy constant within a factor of two for 10, but another order can reverse its sign. r²SCAN has no unique form for spins that can tilt. On 60 random magnets with small cells, in the DFT code but with smearing, older PAW data and coarser k-meshes, the spin–orbit part in its multicollinear form, which we trust less, differed from the projected form's by a median of 21%, and had the other sign for 6. In the projected form, second variation came within 10% of self-consistent runs for 56 of the 58 of those that had both."}, "notes": ["The anisotropy is for 0 K, and includes the dipolar energy. We haven't tested the orbital moments against measurements.", "An element's sites are numbered as they come in the structure.", "The remaining notes are on the crystal's structure and ground state.", "r²SCAN puts the magnetic metals Cr, Fe and Co too low in energy beside many of their compounds, so one that has been made can seem unstable, most of all where that element is among its competing phases.", "r²SCAN can give a metal moments that are too large, or that the real one lacks, and can choose the wrong order."], "structure": {"cell": {"a": 4.177, "c": 5.124}, "sites": [["Ti", "2d", "1/3", "2/3", 0.3233], ["V", "1a", 0, 0, 0], ["Co", "1b", 0, 0, 0.5], ["Co", "2d", "1/3", "2/3", 0.8311]], "relaxed_in": "r²SCAN", "starting_structure": "a calculated one from the Alexandria database"}, "values": {"anisotropy_constant_MJ_per_m3": -0.13, "anisotropy_energy_meV_per_magnetic_atom": -0.016, "easy_plane_at_right_angles_to": "c", "direction_is_clear_of_the_k_point_error": true, "field_that_turns_it_out_of_the_plane_T": 0.54, "spin_magnetisation_T": 0.61, "orbital_moments_μB": {"spins along c": {"Ti": -0.012, "V": -0.005, "Co1": 0.041, "Co2": 0.042}, "spins along a": {"Ti": -0.011, "V": -0.003, "Co1": 0.042, "Co2": 0.041}}}, "ground_state": {"method": "r²SCAN", "program": "dft", "energy_above_hull_meV_per_atom": 6, "magnetic_order": "ferromagnetic"}, "notes_on_the_results": {"notes": ["Spin–orbit coupling is added to the collinear state by second variation. In r²SCAN the spin moments within atomic spheres are Ti −0.30, V 1.05, Co1 1.39, Co2 1.40 μB. The magnetic atoms are taken to be those of V, Co1 and Co2.", "The spins lie in the plane at right angles to c. Along c they cost 0.0157 meV per magnetic atom more, so K = −0.130 MJ/m³, to within about 0.005 from the k-points and how they are summed.", "In meV per magnetic atom, the energy along a less that along c is made of −0.0136 from spin–orbit coupling in second variation with smearing, −0.0012 from removing the smearing and −0.0008 from the dipolar fields between the atoms (without a sample's shape). Half the change in each element's spin–orbit energy is Ti +0.0003, V −0.0011, Co −0.0125. That splits what two elements cause together equally between them, and would add up to the first part if second order were exact.", "Orbital moments are means over a site's atoms, projected on orthogonalised (Löwdin) atomic orbitals, in second variation, and positive where parallel to the atom's spin.", "As a magnet it has no easy axis, and so no magnetic hardness.", "The dipolar part is summed over the spin density of the run without spin–orbit coupling. It leaves out each atom's field on itself, taking an atom to be all the points that lie nearest to it.", "In its projected form, r²SCAN sees the spin density only along the direction that is being tested, so a tilt of the spins away from that direction has no exchange field.", "The finest k-mesh has 3,888 points. The directions' energies are summed on it by tetrahedra, which have no smearing but converge more slowly with the k-mesh. The density, the spin and orbital moments and the elements' shares have a Gaussian smearing of 0.1 eV. The PAW data and the cutoff, of 561 eV, are the defaults of the DFT code."]}, "run_times": {"this_property": ["r²SCAN single point (6 atoms, 486 k-points, spin-polarised): 13 s on 4 vCPUs (Intel Xeon).", "NumPy and SciPy, dipolar sum over the spin density: 4 s on 4 vCPUs (Intel Xeon).", "r²SCAN single point with force-theorem magnetic anisotropy, continued from the converged state (6 atoms, 486 k-points, 3,888-point k-mesh for the non-self-consistent bands, spin-polarised): 2.0 min on 4 vCPUs (Intel Xeon).", "Together these used 9.0 vCPU-minutes."]}}